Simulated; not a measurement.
{"compound": "Rh(C10H16)(C5Me5)", "formula": "C20H31Rh", "g_per_mol": 374.4, "ligands_with_charges_guessed_from_their_bond_lengths": {"C10H16": "CC1=C(C)C(C)C(C)=C1C, bound by 4 C", "C5Me5": "Cc1c(C)c(C)[c-](C)c1C, bound by 5 C"}, "crystal": "The start is a measured structure (at 103 K, Thomas Cadenbach et al., 2005, Journal of the American Chemical Society; COD 4100992). As it's used here, it's in Pbca and is made of molecules, with 8 C20H31Rh in a primitive cell.", "method": "Plane-wave PAW DFT in VASP 6.6.1, at 520 eV, without spin–orbit coupling. rev-vdW-DF2 relaxed the crystal, with its cell and in its starting symmetry unless a mode at Γ proved clearly unstable, and the free molecule. r²SCAN-D4, r²SCAN+rVV10 and, in all but the dearest crystals, PBE0-D4 are single points on those structures. The compound is taken to stay this crystal and to evaporate whole: melting, other crystal forms, the loss of a ligand and decomposition weren't calculated, so a value doesn't show that it can be sublimed. Each molecule is in a cube that keeps it over 9 Å from its images, with a dipole correction. The crystal's k-mesh is 2×1×1 for its energies, in a primitive cell of 10.5×14.9×23.3 Å, and repeats over at least 10.5 Å for its relaxation. PBE0's exact exchange is cut off at 7 Å in both phases. No larger or smaller molecule was tried in the vapour. Its vibrations weren't calculated, so it has no vapour pressure, and the crystal's stability is untested.", "known_errors": ["In a check against measurements, rev-vdW-DF2 met our marks for enthalpies and temperatures, but missed our mark for changes between like compounds. They're mostly halides, carbonyls, cyclopentadienyls and β-diketonates, with no amide or alkoxide. Some vibrations, single points and gases' shapes were redone after its first scores.", "On 69 measured crystals the enthalpy's mean error was 13% in rev-vdW-DF2, 13% in r²SCAN-D4, 19% in r²SCAN+rVV10 and 11% in PBE0-D4, with biases of +8%, +3%, +17% and +3%. Part of that is the measurements', as two of one compound differ by 13% on average, in the 39 that have several. In rev-vdW-DF2 the change between 92 like pairs was off by 14 kJ/mol (81% of its mean size), with the right sign in 40 of the 53 changes of 10 kJ/mol or more.", "On 29, the kelvins at which a measured pressure is reached were off by 8%, 12%, 8% and 12%, in that order of methods, and the pressures by a mean 1.0, 1.6, 1.0 and 1.7 powers of ten. For the 16 metal-organics, hypothetical packings included, log10 of the calculated pressure over the measured one averaged +1.2, +1.9, +0.1 and +2.4, and 9 M(acac)3's entropies of sublimation were 12 to 20% too high, which r²SCAN+rVV10's high enthalpies offset.", "Hypothetical packings were off by 24% in 25 enthalpies and 15% in 6 temperatures, in rev-vdW-DF2. The worst temperature, ZrBr4's, was off by -44%.", "A second DFT program, our DFT code, repeated 44 early crystals' static energies on the same structures. It differed by a mean 1.5% in r²SCAN+rVV10, but was always lower in rev-vdW-DF2: by 4 to 7% for compounds with carbon, and by up to 18% for halides.", "In small crystals, 680 eV (six tested) or finer grids (five) moved the static energies by 0.6% at most. Another 3 Å on the least vacuum and the mesh's least repeat (eleven) moved them by up to 0.3%, or 2% in SbI3. A larger cell for the vibrations moved six crystals' entropies by up to 1.6%, and their lowest optical modes by up to 7%, but in 39 whose first cell had forces of over 0.04 eV/Å it moved the entropy by up to 6%, and in 17 of those a low mode by 10 to 58%. ", "For a random 30 early molecules of over 35 atoms, a longer search of the gas's shapes, from another seed, gained at most 0.6 kJ/mol (0.3% of the static energy). "], "spin": {"net_unpaired_electrons": "0", "about": "No other spin of the crystal's own molecule was calculated."}, "sublimation": [{"change": "Rh(C10H16)(C5Me5), crystal → Rh(C10H16)(C5Me5), gas", "static_energy_kJ_per_mol": {"rev-vdW-DF2": 107.1, "r²SCAN-D4": 95.6, "r²SCAN+rVV10": 110.9, "PBE0-D4": 92.0, "range": "18.9 kJ/mol, 19% of their mean size"}, "enthalpy_at_298_K_kJ_per_mol_guessed_as_2RT_less": {"rev-vdW-DF2": 102.1, "r²SCAN-D4": 90.6, "r²SCAN+rVV10": 105.9, "PBE0-D4": 87.0, "range": "18.9 kJ/mol, 20% of their mean size"}}], "parts_of_the_first_static_energy_kJ_per_mol": {"parting_the_rigid_molecules_in_rev-vdW-DF2": 110.0, "their_relaxing_in_the_gas_in_rev-vdW-DF2": -3.0, "the_D4_term_of_r²SCAN-D4": 69.7, "the_D4_term_of_PBE0-D4": 107.2}, "in_rev-vdW-DF2": {"mean_bonds_Å": {"measured": {"Rh–C": 2.18}, "relaxed_crystal": {"Rh–C": 2.188}, "gas": {"Rh–C": 2.19}}, "crystal": {"density_g_per_cm3": 1.363, "short_contacts_between_molecules_Å": {"H···H": 2.18, "C···H": 2.78, "C···C": 3.65}, "space_group": "Pbca", "hall_symbol": "-P 2ac 2ab", "cell_Å_and_degrees": [10.516, 14.864, 23.34, 90.0, 90.0, 90.0], "fractional_sites": "Rh 0.1001 0.3363 0.1289; C 0.3189 0.4380 0.9957; C 0.3614 0.4529 0.1385; C 0.0266 0.3523 0.9938; C 0.3701 0.2398 0.1355; C 0.1609 0.1741 0.0428; C 0.1329 0.2282 0.2531; C 0.9156 0.1610 0.1670; C 0.1366 0.4424 0.2509; C 0.7869 0.3351 0.1109; C 0.9183 0.5104 0.1651; C 0.2227 0.4280 0.0450; C 0.2772 0.3955 0.1019; C 0.1291 0.3504 0.0382; C 0.2830 0.2980 0.1011; C 0.1884 0.2690 0.0599; C 0.0478 0.2865 0.2176; C 0.9517 0.2567 0.1786; C 0.0517 0.3838 0.2155; C 0.8960 0.3354 0.1521; C 0.9550 0.4146 0.1762; H 0.2716 0.4577 0.9554; H 0.3676 0.3732 0.9884; H 0.3916 0.4893 0.0053; H 0.4521 0.4685 0.1163; H 0.3850 0.4201 0.1794; H 0.3155 0.5179 0.1486; H 0.0670 0.3531 0.9499; H 0.9626 0.2937 0.9967; H 0.9677 0.4134 0.9980; H 0.4657 0.2364 0.1157; H 0.3339 0.1703 0.1387; H 0.3822 0.2660 0.1793; H 0.2285 0.1506 0.0098; H 0.0646 0.1675 0.0248; H 0.1683 0.1276 0.0794; H 0.0931 0.2151 0.2961; H 0.2267 0.2598 0.2593; H 0.1484 0.1623 0.2325; H 0.8390 0.1379 0.1959; H 0.9970 0.1154 0.1733; H 0.8816 0.1517 0.1228; H 0.0936 0.4578 0.2930; H 0.1555 0.5070 0.2295; H 0.2289 0.4097 0.2592; H 0.6947 0.3393 0.1336; H 0.7853 0.2734 0.0847; H 0.7918 0.3929 0.0814; H 0.8433 0.5337 0.1948; H 0.8819 0.5193 0.1212; H 0.0002 0.5559 0.1702; H 0.1712 0.4923 0.0511"}, "gas": {"Rh(C10H16)(C5Me5)": {"search": "The learned potential OrbMol-v2 relaxed 24 shaken starts, with any groups turned, and no other isomer tried. DFT relaxed the shape that it has in the crystal's start, and the potential's lowest. They ended within 0.3 kJ/mol. One ring was then turned halfway to its next atom and it was relaxed again, which gained under 0.3 kJ/mol, if anything.", "ligand_atoms_at_bonding_distance": "Rh has 9 C", "dipole_D": 0.76, "structure_Å": "Rh -0.063 -0.005 -0.027; C 3.738 0.292 1.628; C 1.484 -2.172 1.848; C 1.831 2.635 0.188; C 1.761 -2.302 -1.340; C 1.981 0.744 -2.391; C -2.177 -2.106 -1.638; C -1.958 0.914 -2.680; C -2.148 -2.045 1.553; C -1.796 2.823 -0.127; C -1.991 1.007 2.501; C 2.215 0.325 1.406; C 1.589 -0.985 0.941; C 1.743 1.141 0.208; C 1.700 -1.065 -0.502; C 1.799 0.302 -0.974; C -2.020 -0.884 -0.789; C -1.923 0.464 -1.254; C -1.980 -0.859 0.656; C -1.822 1.327 -0.098; C -1.899 0.514 1.091; H 4.128 1.292 1.877; H 4.249 -0.060 0.716; H 4.007 -0.385 2.456; H 2.483 -2.584 2.092; H 0.893 -2.987 1.401; H 1.006 -1.898 2.802; H 2.884 2.977 0.173; H 1.331 3.071 -0.690; H 1.365 3.069 1.088; H 2.804 -2.650 -1.458; H 1.351 -2.133 -2.347; H 1.192 -3.125 -0.880; H 3.054 0.808 -2.651; H 1.544 1.740 -2.559; H 1.508 0.047 -3.100; H -3.242 -2.347 -1.809; H -1.715 -2.987 -1.168; H -1.708 -1.975 -2.625; H -2.990 1.134 -3.010; H -1.555 0.146 -3.357; H -1.367 1.830 -2.830; H -3.215 -2.220 1.782; H -1.624 -1.905 2.511; H -1.757 -2.964 1.091; H -2.821 3.236 -0.101; H -1.312 3.204 -1.038; H -1.253 3.234 0.737; H -3.040 1.187 2.803; H -1.445 1.954 2.633; H -1.566 0.281 3.210; H 1.720 0.680 2.330"}}}, "run_times": ["r²SCAN single point on a molecule, to choose its spin, in VASP (52 atoms): 72 s on 16 vCPUs (Intel Xeon).", "rev-vdW-DF2 relaxation of a crystal and its cell in VASP, 2 runs (416 atoms): 4,319 to 11,270 s each on 32 vCPUs (AMD EPYC, Intel Xeon).", "single points on a crystal, up to r²SCAN+rVV10, in VASP (416 atoms): 2,321 s on 32 vCPUs (AMD EPYC).", "single points on a crystal, up to PBE0, in VASP (416 atoms): 10,299 s on 32 vCPUs (AMD EPYC).", "rev-vdW-DF2 single point on a molecule in its crystal's shape, in VASP (52 atoms): 185 s on 16 vCPUs (AMD EPYC).", "a search of a molecule's shapes, with the learned potential OrbMol-v2 (52 atoms): 191 s on 8 vCPUs (AMD EPYC).", "rev-vdW-DF2 relaxation of a molecule in VASP, 3 runs (52 atoms): 790 to 2,024 s each on 16 vCPUs (AMD EPYC).", "single points on a molecule, up to r²SCAN+rVV10, in VASP (52 atoms): 495 s on 16 vCPUs (AMD EPYC).", "single points on a molecule, up to PBE0, in VASP (52 atoms): 336 s on 16 vCPUs (AMD EPYC)."]}